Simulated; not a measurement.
{"formula": "GdRuO4", "space_group": "C2/c", "property": "electric field gradients and quadrupole couplings", "method": {"name": "r²SCAN", "program": "dft", "known_error": "In our tests on 74 crystals, none a known magnet or with a U, 83 quadrupole couplings lay typically 10% from the measured ones, but small ones can be far off, and in four salts with nearly degenerate d orbitals Fe's Mössbauer splittings were mostly 1.6 to 3 times too large."}, "notes": ["The gradients are for atoms at rest. Vzz is the tensor's principal value of largest size. A coupling is the size of eQVzz/h, for the isotope's tabulated quadrupole moment Q (Stone, IAEA, INDC(NDS)-0833, 2021). A site's number counts its element's sites in the structure's order.", "Spin–orbit coupling is left out, which can move the gradients at and beside Gd. In our tests it moved some heavy elements' by next to nothing, and Bi's in Bi₂Se₃ by over half.", "The gradient at Gd is less sure than the known error says: in our tests on three metals, Gd's was 0.4 to 1.6 times the measured one.", "The remaining notes are on the crystal's structure and ground state.", "r²SCAN can choose the wrong magnetic order, or give one to a crystal that really has none."], "caution": "The crystal's structure or ground state is in some doubt; see the notes after the results.", "structure": {"cell": {"a": 6.791, "b": 10.847, "c": 5.009, "beta": 127.02}, "sites": [["Gd", "4e", 0, 0.1361, 0.25], ["Ru", "4e", 0, 0.5835, 0.25], ["O", "8f", 0.146, 0.2976, 0.6566], ["O", "8f", 0.2325, 0.4611, 0.2269]], "relaxed_in": "r²SCAN", "starting_structure": "a calculated one from the Open Quantum Materials Database"}, "values": {"sites": {"Gd": {"Vzz_1e21_V_per_m2": -18.5, "asymmetry": 0.07, "isotope": "155Gd", "quadrupole_coupling_size_MHz": 570, "highest_NQR_line_MHz": 285}, "Ru": {"Vzz_1e21_V_per_m2": 3.84, "asymmetry": 0.71, "isotope": "101Ru", "quadrupole_coupling_size_MHz": 42.7, "highest_NQR_line_MHz": 11.8}, "O1": {"Vzz_1e21_V_per_m2": 7.66, "asymmetry": 0.49, "Vzz_axis": "towards a neighbouring Ru", "isotope": "17O", "quadrupole_coupling_size_MHz": 4.74, "highest_NQR_line_MHz": 1.36}, "O2": {"Vzz_1e21_V_per_m2": -7.07, "asymmetry": 0.55, "isotope": "17O", "quadrupole_coupling_size_MHz": 4.38, "highest_NQR_line_MHz": 1.25}}}, "ground_state": {"method": "r²SCAN", "program": "dft", "energy_above_hull_meV_per_atom": 51, "magnetic_order": "antiferromagnetic"}, "notes_on_the_results": {"notes": ["By Löwdin's projections, O1's p orbital along the axis of Vzz holds 1.48 electrons, and the two across it 1.67 each on average; O2's p orbital along the axis of Vzz holds 1.75 electrons, and the two across it 1.60 each on average. These counts move charge from anions to cations, so they compare only between sites with like neighbours, and to about 0.03 electron. In our tests an imbalance of under 0.2 electron followed the gradient poorly.", "The gradients are those of the magnetic state, whose order, uneven filling of the orbitals or slight distortion can give a site a gradient or an asymmetry that the structure's symmetry forbids. Where it makes a site's atoms differ, the largest is given. Vzz runs from +7.39 to +7.66 at O1. An NQR line leaves out the hyperfine field of that order, which would split it.", "The remaining notes are on the crystal's structure and ground state.", "The crystal lies 51 meV per atom above another structure of this formula, one built by analogy with a form of SmRuO₄, in space group P2_1/c.", "In its magnetic order, a distortion shifts atoms by up to 0.01 Å, which is averaged out in the structure that is given.", "Without a U, the gap in r²SCAN of a compound with moments on an open d shell can be several times too narrow.", "The ground state leaves out spin–orbit coupling, which is strong on Ru, and can change or remove the moments, and with them the order and any gap."]}, "run_times": {"this_property": ["r²SCAN single point with electric field gradients (24 atoms, 144 k-points, spin-polarised): 88 s on 16 vCPUs (AMD EPYC).", "r²SCAN single point (24 atoms, 144 k-points, spin-polarised): 1.8 min on 16 vCPUs (AMD EPYC).", "Together these used 53 vCPU-minutes."]}}